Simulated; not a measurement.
{"film": "amorphous InGaZnO₄ (cooled at 3 K/ps)", "defect": "two H in an oxygen vacancy", "method": "Plane-wave PAW DFT in VASP 6.6.1, with the potentials In_d, Ga_d_GW, Zn, O and H, at 450 eV, in a periodic amorphous cell of about 72 metal atoms, made self-consistent at the one k-point (¼, ¼, ¼). Each run begins with a rough one in PBEsol, which in a charged cell gives a BRMIX warning, as it starts from neutral atoms. Every run is a single point at a structure that r²SCAN relaxed in our DFT code, in a cell that a learned potential had quenched. A defect's structure is a minimum from a search about one site. It needn't be the lowest there, nor its charge the stable one. The cell has one defect for about 100 O, and a uniform background cancels any charge. Its O are matched to the perfect film's by the least movement, which also names any vacant site, and a distance from the defect is from the nearest of that site and its H. r²SCAN and LAK are meta-GGAs, and HSE06 is a screened hybrid. A shift is a core electron's binding energy, as XPS sees it, less its element's mean in the perfect cell. An initial-state shift has no hole, and is that of the depth of r²SCAN's 1s level, for the metals too. A shift with the hole comes from the cost in total energy of taking an electron from one atom's O 1s, In 3d, Ga 2p or Zn 2p shell and out of the cell, while the valence electrons relax, without spin, and the atoms and the other core electrons are held. That cost less the 1s level's depth is set against its mean over eight O, or two atoms of that metal, drawn at random from the perfect cell, and the difference is added to the initial-state shift. A defect's cell is aligned with the perfect one on the levels of the half of the atoms that lie furthest from the defect. The atoms described are any hydroxyl's O, the nearest metal to any H on metal and, where electrons are trapped, the nearby metal or pair of metals whose spheres gain most s electrons in r²SCAN. Beside an H, those must also match the metals that hold the electrons in our DFT code. If that leaves no O or no metal, the most changed one is added, which is that within 4 Å whose 1s level the defect moves most, up or down. In, Ga and Zn count as bonded to O within 2.65, 2.35 and 2.5 Å, and to H within 2.45, 2.2 and 2.25, and H to O within 1.3.", "film's_making": "The film is modelled by 8 cubic, periodic and stoichiometric cells of 168 atoms, with no surface and no hydrogen of their own. A learned potential cooled each from a melt, at 3 K/ps from 1,900 to 700 K, at no pressure. r²SCAN relaxed the cells to zero pressure, though a cube keeps a shear stress of about 1 GPa, and aged them: it put a vacancy (neutral, and +2) or a proton at each O, or a hydride beside each metal atom, relaxed, undid that and relaxed again, and kept any form that was over 0.04 eV lower with no O–O or metal–metal bond. A wider search can still find lower ones. A sputtered or ALD film isn't made so, and its structure may differ.", "known_errors": "An initial-state shift can have the wrong sign beside a defect: in our first 450 or so defects, r²SCAN's hole added 0.4 to 1.0 eV at a hydroxyl, and took 0.3 to 1.0 eV from a metal with trapped electrons, 0.2 ± 0.1 from a hydride's metal and 0.1 ± 0.2 from an O beside a vacancy. Beside a charged defect that was alone, with no free carriers, the shifts would be roughly 0.2 eV higher for each positive charge and lower for each negative one, which can be 100% of them, and that isn't added. The few drawn atoms leave the zero of the shifts with a hole unsure by about 0.04 eV, or 8% of a shift of 0.5 eV. In five defects' cells, a cutoff of 600 eV or four k-points moved r²SCAN's shifts by at most 0.01 eV, or 2% of their mean size. Between gases, such shifts were within about 5% of those of PySCF with all electrons, though each metal had only two or three gases. No larger cell was tried, and no second code has repeated a film.", "lab_check": "Against hydroxyls' measured O 1s shifts in eight crystalline hydroxides and oxyhydroxides, r²SCAN's were 14% (0.16 eV) off on average, mostly too small, which passes our bar of 25%. LAK's and HSE06's were 12% off. In amorphous InGaZnO₄, ZnGa₂O₄ and ZnAl₂O₄, seven separations of O 1s from a metal's line, less the same in that metal's own oxide, were 92% (0.23 eV) off in r²SCAN, which misses that bar, though the sources themselves scatter by 0.1 to 0.3 eV. The shifts of metal–metal bonds in GaSe and InSe had the right sign and were 33% too small, but are too few for a test. No shift at a vacancy or a hydride was checked.", "series": "XPS shifts: pairs of H in oxygen vacancies in amorphous InGaZnO₄ (cooled at 3 K/ps)", "cell": {"name": "cell 8, site 93", "atoms_with_no_defect": "In24 Ga24 Zn24 O96", "side_Å": 12.8, "film's_density_g/cm³": 5.88}, "charge": "0", "hydrogen_is": "two H on metals", "metals_about_the_vacant_site_in_the_perfect_film": "In2GaZn", "atoms_within_4_Å_of_the_defect_or_described_below,_by_their_numbers_in_this_cell,_xyz_in_Å": "the vacant site: -0.27 -0.38 0.12; H 167: 0.00 0.00 0.00; H 168: -0.50 -2.01 0.95; Zn 61: -0.34 1.60 0.25; Ga 41: 0.87 -1.00 1.16; In 15: -2.18 -1.11 0.89; O 87: -2.36 -2.29 2.62; O 161: 2.00 -2.34 0.56; O 122: -2.10 -1.72 -1.11; In 5: -0.35 -1.49 -2.20; O 139: 0.74 -0.88 2.97; O 159: -0.29 -4.69 0.96; O 144: 2.46 0.15 1.17; O 123: 1.70 -0.80 -2.01; O 153: 1.26 2.35 -0.71; Zn 63: -1.48 -4.16 2.40; Ga 38: 1.43 -4.06 0.88; Zn 51: 1.47 1.10 -2.20; O 163: 0.61 2.18 1.82; O 107: -0.44 0.94 -2.77; O 106: -1.95 0.52 2.42; O 82: -1.87 2.36 -0.51; Ga 40: 2.50 1.95 0.72; In 1: -1.04 -0.74 4.00; Ga 45: -1.77 2.15 -2.40; O 114: -3.93 0.06 0.66; O 83: 0.12 -3.60 -2.46; Zn 62: -3.34 -3.20 -1.30; Zn 67: -1.00 2.18 2.98; O 116: 2.29 -4.26 2.54", "atoms": [{"line": "O 1s of atom 122", "is": "the most changed O within 4 Å", "neighbours_(and_how_many_O_each_metal_has)": "Zn at 1.95 Å (4 O), In at 2.07 Å (5 O), In at 2.08 Å (4 O)", "from_the_defect_Å": 2.57, "in_the_perfect_film": "Zn at 1.88 Å (4 O), In at 2.09 Å (5 O), In at 2.09 Å (6 O)", "moved_from_there_Å": 0.24, "initial-state_shift_in_r²SCAN_eV": 0.28, "of_which_the_change_from_the_perfect_film_eV": 0.52, "shift_with_the_hole_eV": {"r²SCAN": 0.08, "LAK": 0.1, "HSE06": 0.11}}, {"line": "Zn 2p of atom 61", "is": "the nearest metal to an H on metal", "neighbours": "O at 1.87, 1.92 and 2.01 Å; H at 1.65 Å; nearest metal Zn at 2.87 Å", "from_the_defect_Å": 1.65, "in_the_perfect_film": "O at 1.88, 1.94, 1.96 and 2.01 Å; nearest metal Zn at 2.89 Å", "moved_from_there_Å": 0.06, "initial-state_shift_in_r²SCAN_eV": 0.76, "of_which_the_change_from_the_perfect_film_eV": 0.64, "shift_with_the_hole_eV": {"r²SCAN": 0.2, "LAK": 0.13, "HSE06": 0.18}}, {"line": "Ga 2p of atom 41", "is": "the nearest metal to an H on metal", "neighbours": "O at 1.82, 1.84 and 1.96 Å; H at 1.72 and 1.76 Å; nearest metal Zn at 2.89 Å", "from_the_defect_Å": 1.66, "in_the_perfect_film": "O at 1.78, 1.82, 1.85 and 1.89 Å; nearest metal Zn at 3.01 Å", "moved_from_there_Å": 0.18, "initial-state_shift_in_r²SCAN_eV": 0.11, "of_which_the_change_from_the_perfect_film_eV": 0.3, "shift_with_the_hole_eV": {"r²SCAN": -0.21, "LAK": -0.25, "HSE06": -0.19}}], "other_atoms_within_4_Å": {"columns": "the atom (and its neighbours), its distance from the defect in Å, its initial-state shift in r²SCAN, and the change in that from the perfect film, in eV", "rows": ["In 15 (4 O and 1 H, was 5 O) 1.91 0.57 0.53", "O 87 (In2GaZn) 2.51 0.28 0.08", "O 161 (InGa2) 2.55 -0.24 -0.07", "In 5 (5 O, was 6 O) 2.57 0.38 0.22", "O 139 (InGaZn, was InGa) 2.62 -0.66 -0.01", "O 159 (GaZn2) 2.69 0.11 -0.03", "O 144 (InGa2Zn) 2.73 0.18 -0.46", "O 123 (InGaZn) 2.75 0.01 0.23", "O 153 (Ga2Zn2) 2.75 0.39 -0.03", "Zn 63 (4 O) 2.78 0.23 0.13", "Ga 38 (4 O) 2.82 0.01 0.01", "Zn 51 (4 O) 2.87 -0.08 0.11", "O 163 (InGaZn2) 2.90 -0.23 -0.11", "O 107 (InGaZn2) 2.96 0.21 0.23", "O 106 (In2Zn2) 2.98 0.49 0.17", "O 82 (GaZn3) 3.05 0.29 0.11", "Ga 40 (5 O) 3.26 0.19 -0.12", "In 1 (6 O) 3.35 -0.10 0.07", "Ga 45 (4 O) 3.68 0.10 0.11", "O 114 (InGaZn2, was InGaZn) 3.73 0.60 0.48", "O 83 (In2Ga) 3.81 -0.02 0.14", "Zn 62 (4 O) 3.82 0.31 0.34", "Zn 67 (4 O) 3.82 0.44 -0.04", "O 116 (Ga3) 3.92 0.23 0.00"]}, "initial-state_shifts_in_r²SCAN_of_the_cell's_95_O": {"mean_change_from_the_perfect_film_of_the_15_within_4_Å_eV": 0.08, "greatest_eV": {"here": 0.81, "at_the_same_sites_in_the_perfect_film": 0.76}, "number_over_+0.8_eV": {"here": 1, "at_the_same_sites_in_the_perfect_film": 0}}, "mean_seconds_for_one_hole_on_16_vCPUs,_with_the_last_two_starting_from_r²SCAN's_orbitals": {"the start in PBEsol": 285, "r²SCAN": 470, "LAK": 451, "HSE06": 2518}, "run_times": ["r²SCAN ground state, with core levels and field gradients, in VASP, 2 runs (168 to 169 atoms): 615 to 799 s each on 16 vCPUs (AMD EPYC).", "single points with a core hole in r²SCAN, then LAK, then HSE06, in VASP, 3 runs (169 atoms): 3,001 to 4,540 s each on 16 vCPUs (AMD EPYC).", "LAK ground state, with core levels and field gradients, in VASP (169 atoms): 891 s on 16 vCPUs (AMD EPYC).", "HSE06 ground state, with core levels and field gradients, in VASP (169 atoms): 3,254 s on 16 vCPUs (AMD EPYC)."]}